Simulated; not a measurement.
{"formula": "Ag2TiF6", "space_group": "P-31m", "property": "Seebeck coefficient against doping and temperature", "of": {"carriers": "electrons"}, "method": {"name": "Boltzmann equation at a constant relaxation time, on HSE06's bands with spin–orbit coupling, as our own script fitted them to its levels and r²SCAN's", "program": "The DFT code and BoltzTraP2 26.3.1", "known_error": "In our only tests with gaps over 1 eV in r²SCAN, on three oxides and TiCoSb, whose gaps reach 2.2 eV, it fell short of all 14 measured coefficients, typically by a third."}, "notes": ["BoltzTraP2 interpolated the bands from 65 k-points that symmetry leaves distinct, and misses further points near the edges by about 2 meV.", "Each mass is that of one parabolic band with as many electrons and the same conductivity or Seebeck coefficient.", "The values without an axis are for grains of all orientations side by side.", "While one sign of carrier conducts, the coefficient depends on how the relaxation time changes with energy, and not on its length. The second set of values has scattering in proportion to the density of states, which in doped crystals missed measurements by more, nearly always falling short, and sometimes had the wrong sign.", "Doping only moves the Fermi level in the static crystal's bands, which is crude at 10²¹ per cm³. Phonon drag and polarons are left out, and whether the crystal can be so doped or so heated isn't calculated.", "The remaining notes are on the crystal's structure and ground state.", "r²SCAN puts Cu's and Ag's filled d levels too high, so such a compound's gap is typically 1 to 2 eV too narrow, and can close."], "caution": "Some of these results are doubtful; see the notes after them.", "structure": {"cell": {"a": 5.503, "c": 4.952}, "sites": [["Ag", "2c", "1/3", "2/3", 0], ["Ti", "1b", 0, 0, 0.5], ["F", "6k", 0.2787, 0, 0.2814]], "relaxed_in": "r²SCAN", "starting_structure": "a guess, made by putting other elements into another crystal's structure, and relaxing or resizing it with learned potentials"}, "values": {"net_doping_per_cm3": [1e+18, 1e+19, 1e+20, 1e+21], "seebeck_coefficient_microvolt_per_K": {"300 K": [-782, -584, -390, -215], "600 K": [-863, -664, -466, -268], "900 K": [-889, -691, -493, -294]}, "seebeck_coefficient_with_scattering_by_density_of_states_microvolt_per_K": {"300 K": [-593, -395, -201, -23], "600 K": [-744, -546, -348, -155], "900 K": [-855, -659, -461, -273]}, "seebeck_coefficient_by_axis_microvolt_per_K": {"a": {"300 K": [-786, -588, -395, -217], "600 K": [-863, -665, -466, -268], "900 K": [-889, -691, -493, -294]}, "c": {"300 K": [-772, -575, -382, -211], "600 K": [-862, -664, -466, -268], "900 K": [-889, -691, -492, -293]}}, "conductivity_over_relaxation_time_1e18_per_ohm_m_s": {"300 K": [0.0043, 0.042, 0.41, 3.5], "600 K": [0.0019, 0.019, 0.19, 1.8], "900 K": [0.0012, 0.012, 0.12, 1.1]}, "conductivity_over_relaxation_time_by_axis_1e18_per_ohm_m_s": {"a": {"300 K": [0.0042, 0.042, 0.41, 3.5], "600 K": [0.0019, 0.019, 0.19, 1.8], "900 K": [0.0012, 0.012, 0.12, 1.1]}, "c": {"300 K": [0.0044, 0.044, 0.42, 3.4], "600 K": [0.0019, 0.019, 0.19, 1.8], "900 K": [0.0012, 0.012, 0.12, 1.1]}}, "fermi_level_above_the_conduction_band_bottom_eV": {"300 K": [-0.15, -0.09, -0.03, 0.03], "600 K": [-0.41, -0.29, -0.17, -0.05], "900 K": [-0.67, -0.49, -0.32, -0.13]}, "conductivity_mass_in_electron_masses": {"300 K": [6.6, 6.6, 6.8, 8.1], "600 K": [15, 15, 15, 16], "900 K": [24, 24, 24, 25]}, "seebeck_mass_in_electron_masses": {"300 K": [9.3, 9.3, 9.7, 11], "600 K": [8.7, 8.7, 8.7, 8.5], "900 K": [7.1, 7.2, 7.1, 6.9]}, "highest_power_factor_over_relaxation_time_1e10_W_per_m_K2_s": {"300 K": 16, "600 K": 13, "900 K": 9.8}, "doping_at_that_power_factor_per_cm3": {"300 K": 1e+21, "600 K": 1e+21, "900 K": 1e+21}, "seebeck_coefficient_at_that_power_factor_microvolt_per_K": {"300 K": -215, "600 K": -268, "900 K": -294}, "gap_of_these_bands_eV": 4.46}, "ground_state": {"method": "r²SCAN", "program": "dft", "energy_above_hull_meV_per_atom": 0, "magnetic_order": "none"}, "notes_on_the_results": {"notes": ["The electrons are so heavy that they may hop rather than move in bands, which the calculation assumes.", "The bands are r²SCAN's, corrected by a fit to HSE06's own levels at 46 k-points. Near the edges the fit misses a point that is left out of it by about 4 meV, on average.", "The bands have a gap of 4.46 eV, against a gap of 2.91 eV in r²SCAN with spin–orbit coupling.", "Within 0.3 eV of their bottom, the conduction bands have minima at Γ (one valley), at M (3 valleys, 0.05 eV higher), at a point near k = (0.67, −0.33, 0.28) (2 valleys, 0.08 eV higher) and at a point near k = (0.67, −0.33, 0.03) (2 valleys, 0.19 eV higher). Here k is in the reciprocal axes of the conventional cell. Valleys with a barrier of under 15 meV between them count as one.", "The highest power factor is sought among the dopings of 10¹⁷ to 10²¹ per cm³ that give the coefficient the carriers' own sign, and leave the Fermi level within 0.5 eV of the gap. At 300, 600 and 900 K it is still rising at one of those limits."]}, "run_times": {"this_property": ["r²SCAN+SOC single point with band energies, 3 runs (9 atoms, 80 k-points): from 9 s (bands at 43 k-points) to 14 s (bands at 26 k-points) on 16 vCPUs (Intel Xeon), summing to 37 s.", "r²SCAN+SOC single point with band energies (9 atoms, 80 k-points, bands at 10 k-points): 14 s on 4 vCPUs (Intel Xeon).", "Gaussian-process model of a hybrid's correction to the bands, 3 runs: 1 to 2 s each on 4 vCPUs (AMD EPYC), summing to 4 s.", "HSE06+SOC single point with band energies, 2 runs (9 atoms, 36 k-points, light settings): 62 s (bands at 16 k-points) and 97 s (bands at 20 k-points) on 16 vCPUs (Intel Xeon).", "BoltzTraP2, band interpolation and Boltzmann transport (9 atoms, 12 bands, 65 irreducible k-points): 5 s on 4 vCPUs (AMD EPYC).", "BoltzTraP2, band interpolation and search for valleys (9 atoms, 12 bands, 65 irreducible k-points): 2 s on 4 vCPUs (AMD EPYC).", "Together these used 54 vCPU-minutes."]}}